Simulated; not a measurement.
{"formula": "Ba2Mg7F18", "space_group": "P-1", "property": "band gap", "method": {"name": "HSE06, without phonons or spin–orbit coupling, but for the values that name the coupling", "program": "dft"}, "values": {"band_gap_eV": 9.63, "gap_type": "direct", "valence_top_at": "Γ", "conduction_bottom_at": "Γ", "least_direct_gap_eV": 9.63, "band_gap_with_spin_orbit_eV": 9.62}, "structure": {"cell": {"a": 6.917, "b": 7.177, "c": 7.421, "alpha": 94.48, "beta": 92.65, "gamma": 116.19}, "sites": [["Ba", "2i", 0.3138, 0.6893, 0.1326], ["Mg", "1a", 0, 0, 0], ["Mg", "2i", 0.18, 0.3828, 0.695], ["Mg", "2i", 0.1912, 0.8754, 0.6802], ["Mg", "2i", 0.389, 0.2704, 0.3789], ["F", "2i", 0.0789, 0.2781, 0.9233], ["F", "2i", 0.0955, 0.1312, 0.257], ["F", "2i", 0.1045, 0.6065, 0.7783], ["F", "2i", 0.103, 0.7714, 0.4291], ["F", "2i", 0.2796, 0.0097, 0.9405], ["F", "2i", 0.2901, 0.1734, 0.6183], ["F", "2i", 0.3232, 0.5118, 0.4775], ["F", "2i", 0.4777, 0.5595, 0.8184], ["F", "2i", 0.4933, 0.9213, 0.6805]], "relaxed_in": "r²SCAN", "starting_structure": "a calculated one from the Open Quantum Materials Database"}, "ground_state": {"method": "r²SCAN", "program": "dft", "energy_above_hull_meV_per_atom": 0, "band_gap_eV": 8.3, "magnetic_order": "none"}, "notes_on_the_results": {"notes": ["The gap with spin–orbit coupling is HSE06's, less the 0.01 eV that the coupling takes from the gap in r²SCAN on this structure."], "on_the_method": {"known_error": "In our tests on 19 halides to which it gave over 6 eV, HSE06 was 2 eV narrower than the measured gap on average."}}, "run_times": {"this_property": ["HSE06 single point with band energies (27 atoms, 3×3×3 k-mesh, bands at 8 k-points): 60 s on 16 vCPUs (AMD EPYC).", "r²SCAN+SOC single point with band energies (27 atoms, 36 k-points, with a search for the band edges over many further k-points): 36 s on 16 vCPUs (AMD EPYC).", "Together these used 26 vCPU-minutes.", "Of these, the runs added for a study of the band edges with spin–orbit coupling (methods run: r²SCAN+SOC) used 9.6 vCPU-minutes.", "A calculation may also rest on runs that weren't added for it."]}}